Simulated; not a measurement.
{"formula": "C16H28N2O5S", "space_group": "P1", "property": "electric field gradients and quadrupole couplings", "method": {"name": "r²SCAN+rVV10", "program": "dft", "known_error": "In our tests on 74 crystals, 83 quadrupole couplings of various elements lay typically 10% from the measured ones, and within 25% four times in five, though small ones can be far off."}, "notes": ["The gradients are for atoms at rest. Vzz is the tensor's principal value of largest size. A coupling is the size of eQVzz/h, for the isotope's tabulated quadrupole moment Q (Stone, IAEA, INDC(NDS)-0833, 2021). A site's number counts its element's sites in the structure's order.", "Our tests had no ²H, and no ¹⁴N in a molecule. Where water or a CH₃, NH₃ or NH₄ group turns, a measured coupling is an average, and can be far smaller.", "The remaining notes are on the crystal's structure and ground state.", "In a crystal of molecules, the gap in r²SCAN+rVV10 was typically 35 to 45% narrower than by G₀W₀ in our tests."], "caution": "Some of these results are doubtful; see the notes after them.", "structure": {"cell": {"a": 5.952, "b": 8.742, "c": 9.759, "alpha": 118.19, "beta": 93.89, "gamma": 96.07}, "sites": [["C", "1a", 0, 0, 0], ["C", "1a", -0.042, 0.376, 0.5613], ["C", "1a", 0.0333, 0.2764, 0.3997], ["C", "1a", 0.0417, 0.3062, 0.6687], ["C", "1a", 0.1245, 0.7583, 0.1438], ["C", "1a", 0.1528, 0.8593, 0.9355], ["C", "1a", 0.2253, 0.7812, 0.2992], ["C", "1a", 0.2823, 0.8405, 0.07], ["C", "1a", 0.4202, 0.9609, 0.5359], ["C", "1a", 0.4562, 0.7331, 0.0012], ["C", "1a", 0.5113, 0.3188, 0.1101], ["C", "1a", 0.5558, 0.8103, 0.4469], ["C", "1a", 0.7327, 0.4496, 0.1535], ["C", "1a", 0.7009, 0.372, 0.5455], ["C", "1a", 0.7595, 0.1893, 0.9433], ["C", "1a", 0.896, 0.0402, 0.876], ["H", "1a", -0.0164, 0.33, 0.3235], ["H", "1a", 0.0303, 0.0768, 0.8208], ["H", "1a", -0.0473, 0.1392, 0.3453], ["H", "1a", -0.0231, 0.368, 0.7813], ["H", "1a", -0.0145, 0.1641, 0.6108], ["H", "1a", 0.1023, 0.1197, 0.094], ["H", "1a", 0.0728, 0.6181, 0.0632], ["H", "1a", 0.1091, 0.7115, 0.3415], ["H", "1a", 0.2177, 0.278, 0.4085], ["H", "1a", 0.2835, 0.9022, 0.882], ["H", "1a", 0.228, 0.3286, 0.691], ["H", "1a", 0.3685, 0.9709, 0.1597], ["H", "1a", 0.3186, 0.9345, 0.6141], ["H", "1a", 0.3766, 0.3453, 0.0457], ["H", "1a", 0.4471, 0.3165, 0.2113], ["H", "1a", 0.5261, 0.0895, 0.6014], ["H", "1a", 0.5564, 0.7211, 0.4962], ["H", "1a", 0.7081, 0.5487, 0.1187], ["H", "1a", 0.7323, 0.8555, 0.4429], ["H", "1a", 0.6531, 0.4466, 0.4874], ["H", "1a", 0.6168, 0.2359, 0.473], ["H", "1a", 0.6365, 0.4256, 0.6587], ["H", "1a", 0.69, 0.2189, 0.852], ["H", "1a", 0.8001, 0.5126, 0.2776], ["H", "1a", 0.7859, 0.9243, 0.7819], ["H", "1a", 0.8637, 0.9609, 0.0519], ["H", "1a", 0.8657, 0.6598, 0.8299], ["H", "1a", 0.9692, 0.8176, 0.1625], ["O", "1a", 0.2733, 0.961, 0.4142], ["O", "1a", 0.4384, 0.721, 0.2898], ["O", "1a", 0.576, 0.1509, 0.0129], ["O", "1a", 0.8934, 0.3428, 0.0654], ["O", "1a", 0.9817, 0.6721, 0.5419], ["N", "1a", 0.0307, 0.6886, 0.8166], ["N", "1a", 0.5863, 0.6452, 0.9348], ["S", "1a", 0.1028, 0.6059, 0.6374]], "relaxed_in": "r²SCAN+rVV10", "starting_structure": "a measured one from the Crystallography Open Database"}, "values": {"sites": {"C1": {"Vzz_1e21_V_per_m2": 0.83, "asymmetry": 0.9}, "C2": {"Vzz_1e21_V_per_m2": 1.89, "asymmetry": 0.03}, "C3": {"Vzz_1e21_V_per_m2": 0.86, "asymmetry": 0.51}, "C4": {"Vzz_1e21_V_per_m2": 0.84, "asymmetry": 0.33}, "C5": {"Vzz_1e21_V_per_m2": 1.34, "asymmetry": 0.49}, "C6": {"Vzz_1e21_V_per_m2": 2.42, "asymmetry": 0.85}, "C7": {"Vzz_1e21_V_per_m2": -3.85, "asymmetry": 0.93}, "C8": {"Vzz_1e21_V_per_m2": 1.85, "asymmetry": 0.36}, "C9": {"Vzz_1e21_V_per_m2": 3.89, "asymmetry": 0.23}, "C10": {"Vzz_1e21_V_per_m2": -4.16, "asymmetry": 0.04}, "C11": {"Vzz_1e21_V_per_m2": 4.04, "asymmetry": 0.17}, "C12": {"Vzz_1e21_V_per_m2": 4.04, "asymmetry": 0.2}, "C13": {"Vzz_1e21_V_per_m2": 4.32, "asymmetry": 0.32}, "C14": {"Vzz_1e21_V_per_m2": 0.9, "asymmetry": 0.31}, "C15": {"Vzz_1e21_V_per_m2": -3.48, "asymmetry": 0.98}, "C16": {"Vzz_1e21_V_per_m2": 0.59, "asymmetry": 0.81}, "H1": {"Vzz_1e21_V_per_m2": 2.76, "asymmetry": 0.03, "isotope": "2H", "quadrupole_coupling_size_MHz": 0.191, "highest_NQR_line_MHz": 0.145}, "H2": {"Vzz_1e21_V_per_m2": 2.73, "asymmetry": 0.04, "isotope": "2H", "quadrupole_coupling_size_MHz": 0.189, "highest_NQR_line_MHz": 0.144}, "H3": {"Vzz_1e21_V_per_m2": 2.82, "asymmetry": 0.05, "isotope": "2H", "quadrupole_coupling_size_MHz": 0.195, "highest_NQR_line_MHz": 0.148}, "H4": {"Vzz_1e21_V_per_m2": 2.8, "asymmetry": 0.03, "isotope": "2H", "quadrupole_coupling_size_MHz": 0.193, "highest_NQR_line_MHz": 0.146}, "H5": {"Vzz_1e21_V_per_m2": 2.77, "asymmetry": 0.04, "isotope": "2H", "quadrupole_coupling_size_MHz": 0.191, "highest_NQR_line_MHz": 0.145}, "H6": {"Vzz_1e21_V_per_m2": 2.77, "asymmetry": 0.02, "isotope": "2H", "quadrupole_coupling_size_MHz": 0.192, "highest_NQR_line_MHz": 0.145}, "H7": {"Vzz_1e21_V_per_m2": 2.69, "asymmetry": 0.04, "isotope": "2H", "quadrupole_coupling_size_MHz": 0.186, "highest_NQR_line_MHz": 0.141}, "H8": {"Vzz_1e21_V_per_m2": 2.44, "asymmetry": 0.01, "isotope": "2H", "quadrupole_coupling_size_MHz": 0.169, "highest_NQR_line_MHz": 0.127}, "H9": {"Vzz_1e21_V_per_m2": 2.79, "asymmetry": 0.04, "isotope": "2H", "quadrupole_coupling_size_MHz": 0.193, "highest_NQR_line_MHz": 0.147}, "H10": {"Vzz_1e21_V_per_m2": 2.57, "asymmetry": 0.03, "isotope": "2H", "quadrupole_coupling_size_MHz": 0.178, "highest_NQR_line_MHz": 0.134}, "H11": {"Vzz_1e21_V_per_m2": 2.77, "asymmetry": 0.04, "isotope": "2H", "quadrupole_coupling_size_MHz": 0.192, "highest_NQR_line_MHz": 0.146}, "H12": {"Vzz_1e21_V_per_m2": 2.66, "asymmetry": 0.04, "isotope": "2H", "quadrupole_coupling_size_MHz": 0.184, "highest_NQR_line_MHz": 0.14}, "H13": {"Vzz_1e21_V_per_m2": 2.63, "asymmetry": 0.06, "isotope": "2H", "quadrupole_coupling_size_MHz": 0.182, "highest_NQR_line_MHz": 0.139}, "H14": {"Vzz_1e21_V_per_m2": 2.64, "asymmetry": 0.06, "isotope": "2H", "quadrupole_coupling_size_MHz": 0.183, "highest_NQR_line_MHz": 0.14}, "H15": {"Vzz_1e21_V_per_m2": 2.76, "asymmetry": 0.06, "isotope": "2H", "quadrupole_coupling_size_MHz": 0.191, "highest_NQR_line_MHz": 0.146}, "H16": {"Vzz_1e21_V_per_m2": 2.77, "asymmetry": 0.06, "isotope": "2H", "quadrupole_coupling_size_MHz": 0.191, "highest_NQR_line_MHz": 0.146}, "H17": {"Vzz_1e21_V_per_m2": 2.68, "asymmetry": 0.07, "isotope": "2H", "quadrupole_coupling_size_MHz": 0.185, "highest_NQR_line_MHz": 0.142}, "H18": {"Vzz_1e21_V_per_m2": 2.69, "asymmetry": 0.04, "isotope": "2H", "quadrupole_coupling_size_MHz": 0.186, "highest_NQR_line_MHz": 0.141}, "H19": {"Vzz_1e21_V_per_m2": 2.71, "asymmetry": 0.07, "isotope": "2H", "quadrupole_coupling_size_MHz": 0.187, "highest_NQR_line_MHz": 0.144}, "H20": {"Vzz_1e21_V_per_m2": 2.77, "asymmetry": 0.02, "isotope": "2H", "quadrupole_coupling_size_MHz": 0.192, "highest_NQR_line_MHz": 0.145}, "H21": {"Vzz_1e21_V_per_m2": 2.75, "asymmetry": 0.02, "isotope": "2H", "quadrupole_coupling_size_MHz": 0.19, "highest_NQR_line_MHz": 0.144}, "H22": {"Vzz_1e21_V_per_m2": 2.73, "asymmetry": 0.04, "isotope": "2H", "quadrupole_coupling_size_MHz": 0.188, "highest_NQR_line_MHz": 0.143}, "H23": {"Vzz_1e21_V_per_m2": 2.48, "asymmetry": 0.01, "isotope": "2H", "quadrupole_coupling_size_MHz": 0.171, "highest_NQR_line_MHz": 0.129}, "H24": {"Vzz_1e21_V_per_m2": 2.61, "asymmetry": 0.06, "isotope": "2H", "quadrupole_coupling_size_MHz": 0.181, "highest_NQR_line_MHz": 0.138}, "H25": {"Vzz_1e21_V_per_m2": 2.72, "asymmetry": 0.04, "isotope": "2H", "quadrupole_coupling_size_MHz": 0.188, "highest_NQR_line_MHz": 0.143}, "H26": {"Vzz_1e21_V_per_m2": 2.76, "asymmetry": 0.03, "isotope": "2H", "quadrupole_coupling_size_MHz": 0.191, "highest_NQR_line_MHz": 0.145}, "H27": {"Vzz_1e21_V_per_m2": 3.25, "asymmetry": 0.2, "isotope": "2H", "quadrupole_coupling_size_MHz": 0.224, "highest_NQR_line_MHz": 0.18}, "H28": {"Vzz_1e21_V_per_m2": 2.76, "asymmetry": 0.06, "isotope": "2H", "quadrupole_coupling_size_MHz": 0.191, "highest_NQR_line_MHz": 0.146}, "O1": {"Vzz_1e21_V_per_m2": -18.6, "asymmetry": 0.83, "isotope": "17O", "quadrupole_coupling_size_MHz": 11.5, "highest_NQR_line_MHz": 3.13}, "O2": {"Vzz_1e21_V_per_m2": -18.9, "asymmetry": 0.88, "isotope": "17O", "quadrupole_coupling_size_MHz": 11.7, "highest_NQR_line_MHz": 3.15}, "O3": {"Vzz_1e21_V_per_m2": -18.7, "asymmetry": 0.84, "isotope": "17O", "quadrupole_coupling_size_MHz": 11.6, "highest_NQR_line_MHz": 3.15}, "O4": {"Vzz_1e21_V_per_m2": -18.8, "asymmetry": 0.85, "isotope": "17O", "quadrupole_coupling_size_MHz": 11.6, "highest_NQR_line_MHz": 3.14}, "O5": {"Vzz_1e21_V_per_m2": 13.4, "asymmetry": 0.43, "isotope": "17O", "quadrupole_coupling_size_MHz": 8.3, "highest_NQR_line_MHz": 2.41}, "N1": {"Vzz_1e21_V_per_m2": -10.7, "asymmetry": 0.24, "Vzz_axis": "at 79° to the line to its nearest atom, an H", "isotope": "14N", "quadrupole_coupling_size_MHz": 5.3, "highest_NQR_line_MHz": 4.29}, "N2": {"Vzz_1e21_V_per_m2": -7.38, "asymmetry": 0.08, "Vzz_axis": "towards a neighbouring C", "isotope": "14N", "quadrupole_coupling_size_MHz": 3.65, "highest_NQR_line_MHz": 2.81}, "S": {"Vzz_1e21_V_per_m2": -19.8, "asymmetry": 0.45, "isotope": "33S", "quadrupole_coupling_size_MHz": 33.3, "highest_NQR_line_MHz": 17.2}}}, "ground_state": {"method": "r²SCAN+rVV10", "program": "dft", "energy_above_hull_meV_per_atom": 203, "magnetic_order": "none"}, "notes_on_the_results": {"notes": ["By Löwdin's projections, N1's p orbital along the axis of Vzz holds 1.77 electrons, and the two across it 1.23 each on average; N2's p orbital along the axis of Vzz holds 1.48 electrons, and the two across it 1.14 each on average. These counts move charge from anions to cations, so they compare only between sites with like neighbours, and to about 0.03 electron. In our tests such counts followed large changes of a gradient, but not always those of about 10%.", "Where the asymmetry is near 1, Vzz's sign and axis say little.", "The remaining notes are on the crystal's structure and ground state.", "The crystal's relaxation moved far from the starting structure.", "Its volume ends 6% smaller than in the measured structure from which it began. The calculation leaves out thermal and zero-point expansion."]}, "run_times": {"this_property": ["r²SCAN+rVV10 single point with electric field gradients (52 atoms, 96 k-points): 34 s on 16 vCPUs (AMD EPYC).", "r²SCAN+rVV10 single point (52 atoms, 96 k-points): 49 s on 16 vCPUs (AMD EPYC).", "Together these used 22 vCPU-minutes."]}}